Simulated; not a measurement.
{"formula": "Sr3CuIrO6", "space_group": "C2/c", "property": "band gap and magnetic moments under pressure", "method": {"name": "r²SCAN, from cells of slightly less and more volume with the shape and atoms relaxed, at 0 K", "program": "The DFT code (and the DFT code for the ground state's spin–orbit coupling)", "known_error": "In our tests of r²SCAN on nine mostly stiff crystals without moments, the gap's dE/d ln V was on average 1.0 eV from the measured one and its dE/dP 7 meV per GPa, though a soft crystal's error per GPa can be many times that, and those tests say nothing of a magnet's slopes."}, "notes": ["The remaining notes are on the crystal's structure and ground state.", "The ground state's two gaps alone don't show whether spin–orbit coupling has inverted the bands.", "The magnetic orders were compared without spin–orbit coupling, which is strong on Ir, and can change which is lowest.", "r²SCAN can choose the wrong magnetic order, or give one to a crystal that really has none."], "caution": "Some of these results are doubtful; see the notes after them.", "structure": {"cell": {"a": 9.299, "b": 9.75, "c": 6.697, "beta": 91.29}, "sites": [["Sr", "4e", 0, 0.1033, 0.25], ["Sr", "8f", 0.1858, 0.4239, 0.3762], ["Cu", "4e", 0, 0.6875, 0.25], ["Ir", "4c", 0.25, 0.25, 0], ["O", "8f", 0.057, 0.3412, 0.0353], ["O", "8f", 0.1463, 0.0757, 0.9298], ["O", "8f", 0.2109, 0.3178, 0.7159]], "relaxed_in": "r²SCAN", "starting_structure": "a measured one from the Crystallography Open Database"}, "values": {"gap_slope_with_pressure_meV_per_GPa": -1.8, "gap_slope_with_log_volume_eV": 0.2, "least_direct_gap_slope_with_log_volume_eV": 0.2, "log_moment_slope_with_log_volume": 0.24, "hydrostatic_bulk_modulus_GPa": 110}, "ground_state": {"method": "r²SCAN", "program": "The DFT code, and the DFT code for spin–orbit coupling, in r²SCAN's locally collinear form", "energy_above_hull_meV_per_atom": 0, "band_gap_eV": 0.34, "band_gap_with_spin_orbit_eV": 0.37, "magnetic_order": "antiferromagnetic"}, "notes_on_the_results": {"notes": ["With 1% less and more volume (steps of 0.01 in ln V), and the shape and atoms relaxed, in the same magnetic order, the pressure changes by +1.12 and −1.08 GPa, which is a bulk modulus of 110 GPa. Each 1% of volume changes a by 0.34%, b by 0.39% and c by 0.27%, and the angles too.", "The r²SCAN gap changes by −2 meV when squeezed and by +2 meV when stretched, so dE/d ln V is 0.20 eV and dE/dP is −1.8 meV per GPa.", "The gap stays direct, so the least direct gap has nearly the same slope.", "The integral of the spin density's size, which is 0.18 μB per atom, changes by −0.24% when squeezed and by +0.25% when stretched, so d ln m/d ln V is 0.24.", "A slope of under 1 eV in the volume is within the method's error, so even its sign is unsure.", "Spin–orbit coupling may invert the bands, and these values, which leave it out, could then be far off.", "The remaining notes are on the crystal's structure and ground state.", "Without a U, the gap in r²SCAN of a compound with moments on an open d shell can be several times too narrow.", "The two runs' gaps are 0.37 eV with the coupling and 0.36 eV without it. The gap with the coupling is given as it stands, so its difference from the ground state's own gap includes the change of PAW data. With the coupling, single spins ended up to 23° from their starting order and axis, so its changes include that.", "With spin–orbit coupling, Ir's spin density can point many ways within each atom, and r²SCAN has no unique form for that. The run with it takes the locally collinear form, which follows the spin's direction at each point. The gap and Ir's spin can depend strongly on that choice, and on the code. The projected form, which is the DFT code's default and takes only the spin along one axis, tends to give narrower gaps, and the multicollinear form wider ones. None is known to be the most accurate."]}, "run_times": {"this_property": ["r²SCAN relaxation in a fixed cell, 9 runs (22 atoms, 128 k-points, spin-polarised): from 93 s (1 step) to 3.8 min (5 steps) on 16 vCPUs (AMD EPYC), summing to 22 min.", "r²SCAN single point with band energies, 3 runs (22 atoms, 128 k-points, bands at 101 k-points, spin-polarised): 87 s to 1.9 min each on 16 vCPUs (AMD EPYC), summing to 5.0 min.", "Together these used 7.2 vCPU-hours."]}}